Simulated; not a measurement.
{"material": "amorphous SiO₂/largely crystalline HfO₂ with an oxide layer of 50% Ba and 50% Bi", "family": "dipole layers between amorphous silica and largely crystalline hafnia", "design": {"dopant": "Ba", "codopant": "Bi", "share": 50}, "added_cations_1e14_per_cm2": {"Ba": 3.63, "Bi": 3.63}, "method": "Learned potentials made this structure. NEP89 quenched the two films, and PET-MAD relaxed them, and then, with every mass set to 25 u, melted the middle of the stack at 5000 K, held it at 3200 K for 4.5 ps, cooled it to 1400 K in 9 ps and then to 100 K, and relaxed it. r²SCAN at 500 eV (PAW, Γ point, dipole correction) then relaxed it for up to 12 steps, towards 0.12 eV/Å. Atoms tagged 0 stayed where the potentials put them, and those tagged 2 moved as one body. The undoped stacks' and crystalline oxides' values were calculated beforehand in the DFT code, with the same PAW files. A threshold shift is the vacuum step of a blank, which is the same stack with a layer of HfO₂, less this stack's.", "check_against_measurements": "This method missed its check: for six elements, differences between mean shifts were 0.32 V off, where 0.25 was allowed and predicting no change gives 0.44. That supports a large change's direction, and not its size. The other quantities are unchecked. No measured shift was compared for Ba. No measured shift was compared for Bi.", "limits": "There is no silicon channel, gate metal or fixed charge, and the layer was put at the interface by hand. The potentials have no explicit long-range electrostatics. PET-MAD's energies favour large dipoles more than r²SCAN's do, so it probably exaggerates differences between layers. The slab's free faces can set its gap. The melt's height is fixed by an assumed volume for each oxide, which the added thickness mostly repeats.", "note": "This is one small glass. Its step scatters from glass to glass by 0.6 to 1.2 V, depending on the layer, so only the mean of many is a prediction. A state's shares are as the DFT code divides it among the atoms, and another division would give other shares.", "zero_of_the_shifts": "The blank only adds HfO₂ to HfO₂, which should shift nothing, yet its vacuum step lies 0.26 ± 0.05 V from that of the stack with no layer, for an unknown cause. So the zero of these shifts is unsure by about that much, and those from the blank were mostly more negative than the measured ones.", "threshold_shift_of_all_cells_V": {"mean": -1.156, "standard_error": 0.077, "cells": 127, "mean_from_the_stack_with_no_layer": -0.893}, "r2SCAN": {"vacuum_step_hafnia_less_silica_eV": -0.779, "slab_gap_eV": 3.54, "highest_filled_state_shares": {"O": 0.78, "Si": 0.03, "Hf": 0.01, "Bi": 0.18, "Ba": 0.0}, "lowest_empty_state_shares": {"O": 0.45, "Si": 0.02, "Hf": 0.04, "Bi": 0.49, "Ba": 0.01}, "threshold_shift_V": -0.847, "largest_force_left_eV_per_angstrom": 0.821, "dopants": {"Ba": {"effective_coordination_number": 4.76, "oxygen_bond_angstrom": 2.665, "share_of_its_oxygens_on_Si": 0.44, "share_of_its_oxygens_on_Hf": 0.56}, "Bi": {"effective_coordination_number": 3.5, "oxygen_bond_angstrom": 2.169, "share_of_its_oxygens_on_Si": 0.5, "share_of_its_oxygens_on_Hf": 0.5}}, "Si_O_Si_bridges": 44, "oxygens_on_one_Si": 9, "O_O_bonds": 0}, "structure_from_the_learned_potentials": {"cell_angstrom": [10.5, 10.5, 30.0], "elements": "O Si O O O O O O O O O O O Si Si Si O O Si Si O O O O Si Si O Si Si O Si O Si O O O O Si O Si Si O O O Si O O O O O Si O O O O O O O Si O Si O Si O O Si Si Si Si O O O O Hf O O O Hf O O O Hf O O Hf O O Hf Hf O O Hf O O O O Hf O O O O Hf Hf O Hf O Hf Hf O Hf O O O Hf O O Hf O O Hf O O O Hf Hf O Hf O O O O Hf Hf O O Hf O O O O O Hf O O Bi Bi Ba O O Bi O O O Bi O O Ba O Ba Ba O O", "tags": "100110001110111100110010000011100110110001111101011010011110000111001100121121222111221122211111122121222221211212221121221121112212211221112221111111111111111111", "positions_angstrom": [[8.09, 0.372, 14.827], [8.002, 7.991, 6.229], [7.133, 3.147, 7.6], [7.906, 6.539, 9.633], [7.994, 5.577, 14.113], [8.863, 3.274, 5.692], [6.727, 7.056, 5.842], [1.797, 2.548, 8.679], [1.106, 3.238, 13.022], [4.48, 4.518, 12.933], [1.292, 4.811, 10.727], [3.029, 1.208, 6.765], [5.494, 1.001, 14.328], [6.769, 0.144, 13.837], [8.224, 4.286, 13.157], [0.998, 7.268, 13.668], [7.755, 9.486, 5.567], [6.931, 1.698, 5.343], [5.298, 4.128, 11.591], [2.608, 7.983, 11.364], [6.109, 5.636, 7.975], [7.339, 0.576, 7.703], [0.16, 2.251, 10.801], [2.779, 5.827, 8.58], [5.842, 5.8, 6.388], [6.678, 1.872, 8.47], [9.803, 2.257, 8.148], [6.895, 0.259, 6.145], [4.821, 9.261, 9.74], [9.485, 4.608, 12.131], [0.601, 4.534, 12.195], [10.271, 7.116, 8.36], [10.006, 3.238, 6.829], [8.628, 3.023, 14.128], [5.817, 5.5, 10.658], [5.298, 10.439, 6.147], [3.169, 6.559, 10.983], [6.352, 1.244, 11.126], [10.113, 4.796, 7.275], [2.876, 5.554, 6.981], [8.895, 7.682, 9.018], [7.257, 1.938, 9.957], [6.941, 4.05, 12.221], [5.769, 10.387, 10.399], [10.301, 8.792, 11.496], [10.296, 10.344, 12.014], [8.03, 8.326, 7.813], [3.856, 4.076, 10.467], [1.516, 6.285, 6.396], [2.246, 0.794, 12.013], [0.886, 0.807, 11.224], [4.183, 9.732, 8.312], [7.253, 0.698, 12.35], [0.881, 2.665, 6.18], [4.234, 6.1, 6.257], [9.128, 8.562, 10.396], [2.311, 8.06, 12.991], [3.706, 9.05, 10.902], [2.784, 5.218, 10.141], [3.01, 3.944, 6.787], [10.464, 6.344, 6.936], [6.355, 4.455, 5.573], [4.367, 0.51, 7.35], [6.009, 10.288, 18.639], [0.803, 0.331, 9.614], [6.292, 6.349, 9.399], [2.219, 2.569, 7.099], [7.271, 3.165, 5.987], [0.431, 1.892, 9.224], [5.634, 7.854, 9.535], [9.401, 7.14, 5.93], [5.075, 1.674, 8.253], [4.121, 10.107, 20.388], [9.119, 10.136, 24.229], [8.847, 10.032, 18.746], [1.143, 7.436, 15.265], [5.619, 8.673, 22.836], [9.003, 6.271, 20.439], [2.119, 0.896, 22.649], [2.12, 3.421, 22.837], [7.37, 0.93, 24.605], [7.358, 8.862, 19.352], [5.664, 7.697, 18.918], [7.144, 5.108, 20.38], [7.368, 7.554, 23.126], [3.868, 6.181, 24.597], [2.407, 1.589, 14.908], [3.73, 3.276, 19.309], [2.12, 10.138, 24.23], [3.87, 8.988, 24.657], [9.117, 0.89, 22.646], [5.7, 0.885, 20.523], [7.455, 2.15, 21.028], [4.272, 5.172, 19.612], [1.854, 6.656, 18.408], [7.364, 7.517, 21.016], [7.602, 3.466, 19.349], [3.87, 0.93, 24.601], [2.12, 8.671, 22.838], [6.342, 9.088, 13.821], [5.62, 6.147, 22.644], [2.171, 6.217, 20.331], [3.869, 2.306, 23.13], [9.119, 3.416, 22.841], [5.619, 4.89, 24.226], [7.366, 3.74, 24.656], [3.868, 7.557, 23.127], [0.393, 3.118, 19.147], [7.368, 8.988, 24.652], [4.168, 9.26, 18.349], [3.864, 2.068, 21.02], [0.371, 3.737, 24.656], [8.642, 7.311, 18.77], [5.62, 10.139, 24.229], [9.121, 8.667, 22.838], [0.367, 6.178, 24.606], [9.163, 0.718, 20.508], [3.77, 7.298, 21.022], [9.123, 6.14, 22.645], [2.209, 1.68, 16.851], [2.114, 6.145, 22.647], [3.87, 3.74, 24.655], [0.332, 2.035, 20.994], [2.195, 0.395, 20.546], [0.369, 7.551, 23.131], [7.368, 10.144, 20.879], [5.55, 6.408, 20.484], [9.102, 2.096, 18.996], [0.37, 8.987, 24.657], [7.369, 6.181, 24.597], [10.155, 7.933, 12.896], [2.119, 4.889, 24.229], [7.368, 2.303, 23.131], [0.374, 7.005, 20.89], [1.906, 4.268, 19.976], [0.37, 2.302, 23.13], [5.619, 3.422, 22.835], [5.681, 2.511, 19.242], [3.682, 3.107, 17.352], [0.711, 0.261, 16.863], [5.622, 0.896, 22.648], [9.119, 4.888, 24.229], [0.367, 0.928, 24.601], [9.525, 4.596, 19.51], [3.186, 2.568, 13.115], [9.87, 1.43, 14.433], [6.087, 1.773, 16.675], [0.334, 10.039, 20.378], [0.802, 3.135, 17.225], [0.298, 9.154, 18.16], [1.154, 8.336, 10.748], [7.25, 3.962, 17.507], [1.086, 5.756, 13.191], [2.62, 6.283, 16.539], [3.796, 0.238, 17.074], [5.261, 2.377, 11.472], [7.117, 7.222, 12.413], [3.838, 7.938, 16.744], [7.689, 6.077, 16.541], [3.67, 9.695, 14.623], [2.136, 1.751, 19.065], [2.292, 9.401, 19.025]]}, "structure_after_r2SCAN": {"cell_angstrom": [10.5, 10.5, 30.0], "elements": "O Si O O O O O O O O O O O Si Si Si O O Si Si O O O O Si Si O Si Si O Si O Si O O O O Si O Si Si O O O Si O O O O O Si O O O O O O O Si O Si O Si O O Si Si Si Si O O O O Hf O O O Hf O O O Hf O O Hf O O Hf Hf O O Hf O O O O Hf O O O O Hf Hf O Hf O Hf Hf O Hf O O O Hf O O Hf O O Hf O O O Hf Hf O Hf O O O O Hf Hf O O Hf O O O O O Hf O O Bi Bi Ba O O Bi O O O Bi O O Ba O Ba Ba O O", "tags": "100110001110111100110010000011100110110001111101011010011110000111001100121121222111221122211111122121222221211212221121221121112212211221112221111111111111111111", "positions_angstrom": [[7.932, 0.495, 14.89], [8.002, 7.991, 6.229], [7.133, 3.147, 7.6], [7.903, 6.528, 9.615], [7.999, 5.861, 14.013], [8.863, 3.274, 5.692], [6.727, 7.056, 5.842], [1.797, 2.548, 8.679], [0.969, 3.452, 12.904], [4.457, 4.478, 13.003], [1.138, 4.993, 10.633], [3.029, 1.208, 6.765], [5.386, 1.311, 14.274], [6.623, 0.347, 13.906], [8.181, 4.5, 13.19], [0.888, 7.439, 13.576], [7.755, 9.486, 5.567], [6.931, 1.698, 5.343], [5.333, 4.18, 11.663], [2.535, 8.109, 11.368], [6.109, 5.636, 7.975], [7.339, 0.576, 7.703], [0.123, 2.303, 10.773], [2.779, 5.827, 8.58], [5.842, 5.8, 6.388], [6.678, 1.872, 8.47], [9.803, 2.257, 8.148], [6.895, 0.259, 6.145], [4.819, 9.289, 9.754], [9.346, 4.756, 12.051], [0.45, 4.735, 12.1], [10.271, 7.116, 8.36], [10.006, 3.238, 6.829], [8.525, 3.304, 14.24], [5.76, 5.479, 10.625], [5.298, 10.439, 6.147], [3.07, 6.675, 10.986], [6.356, 1.302, 11.123], [10.113, 4.796, 7.275], [2.876, 5.554, 6.981], [8.895, 7.682, 9.018], [7.291, 1.915, 9.939], [6.886, 4.154, 12.322], [5.759, 10.417, 10.43], [10.174, 8.875, 11.445], [9.939, 10.419, 11.853], [8.03, 8.326, 7.813], [3.67, 4.155, 10.576], [1.516, 6.285, 6.396], [1.874, 0.644, 12.274], [0.676, 0.811, 11.256], [4.183, 9.732, 8.312], [7.197, 0.832, 12.406], [0.881, 2.665, 6.18], [4.234, 6.1, 6.257], [9.043, 8.592, 10.339], [2.246, 8.2, 12.992], [3.655, 9.141, 10.878], [2.68, 5.326, 10.154], [3.01, 3.944, 6.787], [10.464, 6.344, 6.936], [6.355, 4.455, 5.573], [4.367, 0.51, 7.35], [5.58, 11.227, 18.323], [0.801, 0.362, 9.639], [6.292, 6.354, 9.406], [2.219, 2.569, 7.099], [7.271, 3.165, 5.987], [0.433, 1.906, 9.219], [5.627, 7.87, 9.569], [9.401, 7.14, 5.93], [5.075, 1.674, 8.253], [3.668, 11.04, 20.097], [8.678, 11.033, 23.885], [8.463, 10.955, 18.393], [0.884, 7.635, 15.164], [5.177, 9.57, 22.492], [8.556, 7.187, 20.079], [1.678, 1.793, 22.305], [1.678, 4.318, 22.493], [6.928, 1.827, 24.261], [6.941, 9.781, 18.951], [5.209, 8.649, 18.625], [6.714, 6.029, 19.964], [6.927, 8.451, 22.781], [3.426, 7.077, 24.253], [2.604, 2.539, 14.763], [3.316, 4.209, 19.028], [1.678, 11.035, 23.886], [3.429, 9.885, 24.313], [8.676, 1.787, 22.302], [5.285, 1.809, 20.144], [7.008, 3.044, 20.676], [3.807, 6.138, 19.202], [1.286, 7.452, 18.125], [6.935, 8.437, 20.646], [7.17, 4.354, 18.948], [3.428, 1.827, 24.256], [1.678, 9.568, 22.494], [6.042, 9.341, 13.802], [5.178, 7.044, 22.3], [1.722, 7.113, 20.075], [3.427, 3.202, 22.786], [8.677, 4.313, 22.497], [5.178, 5.786, 23.882], [6.924, 4.637, 24.311], [3.426, 8.454, 22.783], [0.0, 4.017, 18.892], [6.926, 9.885, 24.308], [3.744, 10.209, 18.134], [3.434, 2.981, 20.686], [-0.071, 4.634, 24.311], [8.316, 8.227, 18.415], [5.178, 11.036, 23.885], [8.679, 9.564, 22.493], [-0.075, 7.075, 24.261], [8.711, 1.617, 20.172], [3.34, 8.204, 20.68], [8.681, 7.037, 22.3], [1.855, 2.646, 16.554], [1.672, 7.042, 22.303], [3.428, 4.636, 24.311], [-0.063, 2.899, 20.672], [1.727, 1.312, 20.231], [-0.073, 8.448, 22.787], [6.933, 11.026, 20.511], [5.132, 7.326, 20.126], [8.723, 3.006, 18.698], [-0.072, 9.884, 24.313], [6.927, 7.078, 24.253], [10.046, 8.09, 12.864], [1.677, 5.786, 23.884], [6.926, 3.2, 22.787], [-0.07, 7.93, 20.571], [1.502, 5.154, 19.751], [-0.072, 3.199, 22.785], [5.177, 4.319, 22.491], [5.24, 3.451, 18.854], [3.146, 4.185, 17.067], [0.233, 1.258, 16.343], [5.18, 1.793, 22.304], [8.678, 5.785, 23.885], [-0.075, 1.825, 24.257], [9.145, 5.524, 19.15], [2.963, 2.788, 12.696], [9.658, 1.566, 14.403], [5.388, 3.218, 15.873], [-0.128, 10.92, 20.053], [0.333, 4.125, 16.938], [-0.15, 10.024, 17.873], [1.076, 8.454, 10.767], [7.022, 4.807, 17.137], [0.971, 5.94, 13.091], [2.484, 6.997, 16.539], [3.308, 1.209, 16.898], [5.292, 2.495, 11.353], [6.88, 7.477, 12.493], [3.29, 8.88, 16.617], [8.896, 6.233, 16.369], [3.364, 10.328, 14.472], [1.711, 2.667, 18.722], [1.815, 10.318, 18.749]]}, "run_times": ["melt and quench of 2 cells with the learned potential PET-MAD, 64 runs (162 atoms): 2,281 to 5,493 s each on 4 vCPUs (AMD EPYC, Intel Xeon).", "r²SCAN relaxation, 128 runs (162 atoms): 98 to 1,058 s each on 16 vCPUs (AMD EPYC, Intel Xeon).", "HSE06 single point, 4 runs (162 atoms): 398 to 1,083 s each on 16 vCPUs (AMD EPYC, Intel Xeon)."]}